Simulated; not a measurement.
{"formula": "C19H15F3N2", "space_group": "P-1", "property": "Bader charges", "method": {"name": "r²SCAN+rVV10, with Bader's analysis of the density", "program": "our DFT code", "known_error": "In our tests on over 100 crystals, our DFT code's and VASP's mean charges of an element differed by 0.01 e in the median, and by about 0.3 e at most, in perchlorates, where our DFT code's match a calculation with all the electrons."}, "notes": ["Sites are numbered by element in the order of the structure's list, and are given only where an element's atoms differ by 0.05 e or more.", "A Bader charge is not an oxidation state: in a salt it's usually smaller, and in an alloy it also counts how the atoms share the space.", "Our own script averages the atoms' charges, and gives any maximum of the density on a bond between two like atoms of a non-metal or metalloid to those atoms.", "The remaining notes are on the crystal's structure and ground state.", "In a crystal of molecules, the gap in r²SCAN+rVV10 was typically 35 to 45% narrower than by G₀W₀ in our tests."], "structure": {"cell": {"a": 5.891, "b": 9.116, "c": 14.785, "alpha": 107.93, "beta": 90.91, "gamma": 90.42}, "sites": [["C", "2i", -0.0144, 0.4085, 0.2736], ["C", "2i", 0.0197, 0.1443, 0.9405], ["C", "2i", 0.0661, 0.4475, 0.7253], ["C", "2i", 0.064, 0.3558, 0.8694], ["C", "2i", 0.08, 0.6016, 0.2066], ["C", "2i", 0.1248, 0.6771, 0.6682], ["C", "2i", 0.1728, 0.3489, 0.2096], ["C", "2i", 0.229, 0.7485, 0.2404], ["C", "2i", 0.231, 0.4634, 0.1684], ["C", "2i", 0.2804, 0.0624, 0.6015], ["C", "2i", 0.2835, 0.1365, 0.532], ["C", "2i", 0.2898, 0.2107, 0.1868], ["C", "2i", 0.3881, 0.7151, 0.3907], ["C", "2i", 0.3906, 0.7884, 0.3202], ["C", "2i", 0.4079, 0.4431, 0.1057], ["C", "2i", 0.4406, 0.0994, 0.6746], ["C", "2i", 0.4496, 0.2475, 0.5362], ["C", "2i", 0.465, 0.1897, 0.1219], ["C", "2i", 0.4755, 0.6959, 0.9182], ["H", "2i", 0.1107, 0.9316, 0.0464], ["H", "2i", 0.1124, 0.4551, 0.9299], ["H", "2i", 0.1005, 0.2103, 1.0076], ["H", "2i", 0.1478, 0.0732, 0.894], ["H", "2i", 0.199, 0.3769, 0.6851], ["H", "2i", 0.1529, 0.975, 0.5988], ["H", "2i", 0.1587, 0.1073, 0.4746], ["H", "2i", 0.218, 0.2956, 0.8369], ["H", "2i", 0.2476, 0.1205, 0.2175], ["H", "2i", 0.2595, 0.6287, 0.3886], ["H", "2i", 0.339, 0.7146, 0.9687], ["H", "2i", 0.4371, 0.0427, 0.729], ["H", "2i", 0.4545, 0.5342, 0.0762], ["H", "2i", 0.4531, 0.3054, 0.4824], ["H", "2i", 0.4433, 0.918, 0.8973], ["N", "2i", 0.0869, 0.7507, 0.1029], ["N", "2i", 0.2263, 0.8233, 0.1791], ["F", "2i", 0.0115, 0.3161, 0.4052], ["F", "2i", 0.1717, 0.825, 0.7195], ["F", "2i", 0.3197, 0.6131, 0.6306]], "relaxed_in": "r²SCAN+rVV10", "starting_structure": "a measured one from the Crystallography Open Database"}, "values": {"mean_charges_e": {"C": 0.14, "H": 0.06, "N": -0.77, "F": -0.68}, "charges_of_unlike_sites_e": {"C1": -0.01, "C2": 0.34, "C3": -0.03, "C4": 0.32, "C5": 0.04, "C6": 1.83, "C7": -0.03, "C8": 0.63, "C9": -0.05, "C10": -0.03, "C11": -0.03, "C12": -0.02, "C13": -0.05, "C14": -0.01, "C15": -0.04, "C16": -0.04, "C17": -0.03, "C18": -0.04, "C19": -0.05, "H1": 0.05, "H2": 0.05, "H3": 0.05, "H4": 0.01, "H5": 0.12, "H6": 0.05, "H7": 0.05, "H8": 0.04, "H9": 0.09, "H10": 0.06, "H11": 0.07, "H12": 0.07, "H13": 0.05, "H14": 0.07, "H15": 0.04, "N1": -0.73, "N2": -0.81}, "mean_basin_volumes_Å3": {"C": 10.1, "H": 6.7, "N": 13.0, "F": 15.9}}, "ground_state": {"method": "r²SCAN+rVV10", "program": "our DFT code", "energy_above_hull_meV_per_atom": 289, "magnetic_order": "none"}, "notes_on_the_results": {"notes": ["The basins leave out 3% of the cell, where the density is under 0.001 electrons per bohr³.", "The remaining notes are on the crystal's structure and ground state.", "Its volume ends 6% smaller than in the measured structure from which it began. The calculation leaves out thermal and zero-point expansion."]}, "run_times": {"this_property": ["Our DFT code, r²SCAN+rVV10 single point with Bader charges (78 atoms, 64 k-points): 74 s on 16 vCPUs (Intel Xeon)."]}}